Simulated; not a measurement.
{"material": "A free film of tetragonal (P4₂/nmc) Hf0.5Zr0.5O2 with (110) faces, 6 layers of cations thick, in a 1×2 cell, at its crystal's own lattice, bare", "series": ["A free film of tetragonal (P4₂/nmc) Hf0.5Zr0.5O2 with (110) faces, 6 layers of cations thick, at its crystal's own lattice, bare. What changes is the cell, in which a larger one allows more reconstructions.", "A free film of a compound in the phase tetragonal (P4₂/nmc) with (110) faces, 6 layers of cations thick, in a 1×2 cell, at its crystal's own lattice, bare. What changes is the compound."], "method": "Plane-wave PAW DFT in VASP 6.6.1, with static nuclei and a 600 eV cutoff, on a neutral periodic film of Hf12Zr12O48 with 14 Å of vacuum and a dipole correction. It was cut from the crystal's r²SCAN+rVV10 structure (indexed on a cell of 3.580, 3.580 and 5.181 Å at 90.0°, 90.0° and 90.0°), with a face of 5.062 × 10.361 Å at 90.0°. Hf and Zr fill alternate planes, which cross the film. Energies are on a 2×1 k-mesh that is shifted off Γ. Levels are on a 2×1 one with Γ, which can miss a band's edge, and so are HSE06's energies, as differences from r²SCAN+rVV10's. One-shot HSE06 is HSE06's energy and levels on r²SCAN+rVV10's orbitals, without self-consistency. There is no vibrational energy, substrate or electrode. The learned potential PET-MAD, with an electrostatic term of ours, relaxed 522 arrangements of a face on 2 cuts of the crystal, with the inside held, and then 92 whole films. It also relaxed 2 starts made from the forms that like films take at another thickness or strain, in a smaller cell or in a like compound, or from its own with Hf and Zr exchanged. With steps from PET-MAD, r²SCAN+rVV10 relaxed 5 structures, and this is the lowest that keeps the phase. The others ended +0.53, -1.10, -1.71 and -3.39 eV from it. One that only DFT keeps may have little or no barrier against leaving its phase. No larger cell was searched, and no other phase unless this film or a like one fell into it. It was held to the symmetry that it was cut with. The other functionals' values are single points on that structure and on its crystal's. By our own marks, a film keeps its phase if at most a twentieth of its middle layers' bonds break, as few are new, and as vectors they lie within 0.3 Å of the crystal's on average, and keep 40% of the differences between their lengths. A bond that moves by over 1.2 Å counts as broken.", "known_errors": ["r²SCAN+rVV10's bare surface energies, as means over Wulff shapes, against 17 measured on oxides, nearly all by calorimetry on powders: 28% off on average (our mark is 25%), and 7 are too large in size; the changes between them are 79% off (mark 50%), and 37 of 49 go the right way. This missed our marks. The measurements disagree too: monoclinic ZrO2 has 3.45 J/m² by its heat of solution (Radha et al., 2009), and 1.93 by that of adsorbing water (Drazin and Castro, 2015).", "r²SCAN+rVV10's shifts of the outer atoms, against 18 from diffraction on TiO2, Al2O3, MgO and ZnO: 64% off on average (our mark is 40%), and 12 are too large in size; 16 of 18 have the right sign. This missed our marks.", "The crystals' ionisation energies in HSE06, one-shot or self-consistent, against 9 from photoemission on oxides and GaN: 7% off on average (our mark is 10%), and 3 are too large in size; the changes between them are 71% off (mark 50%), and 24 of 27 go the right way. This missed our marks.", "A search with twice the effort, from another seed, found a lower form, by over 0.02 J/m², in 0 of 40 bare films that keep their phase. The largest gain was 0.00 J/m², or 0% of their mean surface energy.", "The records give the forms so found, but a film with no such start may have missed as much.", "In PBEsol, Quantum ESPRESSO's energies for each area differ from VASP's by 1.1% on average, in 82 of our bare films.", "On average over the 306 of our bare Hf0.5Zr0.5O2 films that had both, one-shot HSE06 differs from self-consistent HSE06 by 0.2% in the energy for each area, +0.05 eV (+0.6%) in the ionisation energy and +0.13 eV (+2.4%) in the gap."], "doubts": ["Some of these results are doubtful; see the notes after them."], "thickness_at_the_crystal's_density_nm": 1.52, "r²SCAN+rVV10_phase": "Of the 96 bonds that its middle has as cut, it has broken 4, and it has made 0 new. As vectors they lie 0.14 Å from the crystal's, and have 110% of the differences between their lengths. The coordination there is 6.7. So it keeps its phase, but only while its symmetry is held. Without its symmetry, the lowest film that was found lies 3.39 eV a cell (141 meV per cation) lower in r²SCAN+rVV10, at the same lattice. Of the 96 bonds that that one's middle has as cut, it has broken 12, and it has made 0 new. As vectors they lie 0.73 Å from the crystal's, and have -36% of the differences between their lengths. The coordination there is 6.5. So it has left its phase, as it was cut. Of the compound's crystals that we calculated, each turned and strained to fit, the nearest to its middle is monoclinic (P2₁/c), with the atoms a root-mean-square 0.20 Å off, and the next is non-polar orthorhombic (Pbcn), at 0.31 Å. That is no close fit.", "energies": {"about": "The film's energy over that of its crystal, for the area of its two faces, so it's their mean.", "surface_energy_J_per_m2": {"r²SCAN+rVV10": 2.106, "r²SCAN": 1.837, "PBEsol": 1.735, "LDA": 2.014, "one-shot HSE06": 1.692, "HSE06": 1.69, "spread_as_percent_of_the_main_value": 20}, "the_compound's_usual_phase": "monoclinic (P2₁/c)", "the_film's_energy_over_that_phase's_crystal_meV_per_cation": {"r²SCAN+rVV10": 669.3, "r²SCAN": 615.2, "PBEsol": 580.1, "LDA": 634.1, "one-shot HSE06": 587.6, "HSE06": 585.8}, "its_own_crystal's_part_of_that_meV_per_cation": {"r²SCAN+rVV10": 94.9, "r²SCAN": 114.1, "PBEsol": 106.6, "LDA": 84.7, "one-shot HSE06": 125.9, "HSE06": 124.8}}, "r²SCAN+rVV10_stress": {"about": "The film's stress beyond its crystal's, as the mean of its two faces. It's positive where a face would shrink, and x is along the cell's first axis.", "surface_stress_N_per_m": {"xx": -0.06, "yy": 1.14, "xy": 0.0}}, "levels_eV": {"the_top's_vacuum_over_the_bottom's": {"r²SCAN+rVV10": 0.0, "r²SCAN": 0.0, "PBEsol": 0.0, "LDA": 0.0, "HSE06": 0.0}, "about_the_edges": "Against the vacuum beside each face. The film's own edges are its last filled and first empty levels, wherever in the film they lie. The crystal's edges are those of the bulk, placed by the mean potential at the middle layers' cations, so they leave out surface states and confinement.", "the_film's_own_edges": {"r²SCAN+rVV10": {"top": {"ionisation_energy": 8.08, "electron_affinity": 3.96}, "bottom": {"ionisation_energy": 8.08, "electron_affinity": 3.96}, "gap": 4.12}, "one-shot HSE06": {"top": {"ionisation_energy": 8.84, "electron_affinity": 3.49}, "bottom": {"ionisation_energy": 8.84, "electron_affinity": 3.49}, "gap": 5.35}, "HSE06": {"top": {"ionisation_energy": 8.83, "electron_affinity": 3.6}, "bottom": {"ionisation_energy": 8.83, "electron_affinity": 3.6}, "gap": 5.23}}, "the_crystal's_edges": {"r²SCAN+rVV10": {"top": {"ionisation_energy": 8.5, "electron_affinity": 3.69}, "bottom": {"ionisation_energy": 8.5, "electron_affinity": 3.69}, "gap": 4.81}, "one-shot HSE06": {"top": {"ionisation_energy": 9.21, "electron_affinity": 3.17}, "bottom": {"ionisation_energy": 9.21, "electron_affinity": 3.17}, "gap": 6.03}, "HSE06": {"top": {"ionisation_energy": 9.23, "electron_affinity": 3.29}, "bottom": {"ionisation_energy": 9.23, "electron_affinity": 3.29}, "gap": 5.93}}}, "r²SCAN+rVV10_structure": {"about": "Coordinations are Hoppe's effective ones, with their weighted bond lengths. An anion's charge is Bader's, with its hydrogens'. A face's anions are those down to 1.2 Å under its outer layer of cations.", "space_group_within_0.05_A": "P222_1", "its_cut_leaves_two_like_faces": true, "the_crystal": {"coordination": 6.7, "bond_A": 2.15, "bader_charge_e": 2.68, "anions": ["16 O on 4 cations at 2.22 Å, -1.34 e"]}, "layers_of_cations_from_the_top": {"coordination": [5.3, 6.3, 6.7, 6.7, 6.3, 5.3], "bond_A": [2.079, 2.133, 2.151, 2.151, 2.133, 2.079], "bader_charge_e": [2.59, 2.67, 2.68, 2.68, 2.67, 2.59]}, "spacings_between_them_A": [2.449, 2.591, 2.526, 2.591, 2.449], "their_changes_from_the_crystal's_percent": [-3.2, 2.4, -0.2, 2.4, -3.2], "each_face's_anions_and_any_foreign_ones_inside": {"top": ["4 O on 2 cations at 1.98 Å, -1.23 e", "4 O on 4 cations at 2.26 Å, -1.38 e"], "bottom": ["4 O on 2 cations at 1.98 Å, -1.23 e", "4 O on 4 cations at 2.26 Å, -1.38 e"]}, "cell_A": [[5.062, 0.0, 0.0], [0.0, 10.361, 0.0], [0.0, 0.0, 28.8]], "fractional_positions": {"O": "0.7327 0.3629 0.7566; 0.2673 0.1371 0.7566; 0.7286 0.6402 0.7559; 0.2714 0.8598 0.7559; 0.2370 0.3833 0.6877; 0.7630 0.1167 0.6877; 0.2113 0.6385 0.6847; 0.7887 0.8615 0.6847; 0.2684 0.1348 0.6689; 0.7316 0.3653 0.6689; 0.2849 0.8880 0.6684; 0.7151 0.6120 0.6684; 0.7719 0.9001 0.5916; 0.2281 0.5999 0.5916; 0.7770 0.1539 0.5914; 0.2230 0.3461 0.5914; 0.7511 0.6565 0.5848; 0.2489 0.8435 0.5848; 0.7000 0.4073 0.5828; 0.3000 0.0927 0.5828; 0.2500 0.1530 0.5000; 0.2500 0.3974 0.5000; 0.7500 0.1026 0.5000; 0.7500 0.3470 0.5000; 0.2500 0.6468 0.5000; 0.2500 0.8990 0.5000; 0.7500 0.6010 0.5000; 0.7500 0.8532 0.5000; 0.8000 0.4073 0.4172; 0.2000 0.0927 0.4172; 0.7489 0.6565 0.4152; 0.2511 0.8435 0.4152; 0.7230 0.1539 0.4086; 0.2770 0.3461 0.4086; 0.7281 0.9001 0.4084; 0.2719 0.5999 0.4084; 0.2151 0.8880 0.3316; 0.7849 0.6120 0.3316; 0.2316 0.1348 0.3311; 0.7684 0.3653 0.3311; 0.2887 0.6385 0.3153; 0.7113 0.8615 0.3153; 0.2630 0.3833 0.3123; 0.7370 0.1167 0.3123; 0.7714 0.6402 0.2441; 0.2286 0.8598 0.2441; 0.7673 0.3629 0.2434; 0.2327 0.1371 0.2434", "Hf": "0.5000 0.2500 0.7198; 0.5000 0.7500 0.7166; 0.0000 0.2500 0.6380; 0.0000 0.7500 0.6318; 0.5000 0.2500 0.5449; 0.5000 0.7500 0.5422; 0.0000 0.7500 0.4578; 0.0000 0.2500 0.4551; 0.5000 0.7500 0.3682; 0.5000 0.2500 0.3620; 0.0000 0.7500 0.2834; 0.0000 0.2500 0.2802", "Zr": "0.0971 0.9972 0.7196; 0.9029 0.5028 0.7196; 0.5351 0.0068 0.6328; 0.4649 0.4932 0.6328; 0.0148 0.0014 0.5442; 0.9852 0.4986 0.5442; 0.4852 0.0014 0.4558; 0.5148 0.4986 0.4558; 0.9649 0.0068 0.3672; 0.0351 0.4932 0.3672; 0.4029 0.9972 0.2804; 0.5971 0.5028 0.2804"}}, "notes_on_the_results": {"doubts": ["It isn't the lowest form, as in the face's smallest cell a film that we count as having left this phase lies 0.55 J/m² lower in r²SCAN+rVV10."]}, "run_times": ["a crystal's r²SCAN+rVV10 relaxation in VASP, with steps from PET-MAD, 5 runs (12 to 24 atoms): 246 to 776 s each on 16 vCPUs (AMD EPYC, Intel Xeon).", "a search of the faces with the learned potential PET-MAD, 5 runs (36 to 72 atoms): 218 to 937 s each on 16 vCPUs (AMD EPYC, Intel Xeon).", "a film's r²SCAN+rVV10 relaxation in VASP, with steps from PET-MAD, 12 runs (36 to 72 atoms): 490 to 2,281 s each on 16 vCPUs (AMD EPYC, Intel Xeon).", "relaxations with the learned potential PET-MAD, 6 runs (36 to 72 atoms): 66 to 80 s each on 8 vCPUs (AMD EPYC, Intel Xeon).", "a film's single points in VASP, in r²SCAN+rVV10, r²SCAN, PBEsol and the LDA, with Bader's charges by critic2 (72 atoms): 1,510 s on 16 vCPUs (AMD EPYC).", "a film's one-shot HSE06 single point in VASP, after one in r²SCAN+rVV10 (72 atoms): 718 s on 16 vCPUs (AMD EPYC).", "a film's HSE06 single point in VASP, after one in r²SCAN+rVV10 (72 atoms): 4,730 s on 32 vCPUs (AMD EPYC).", "a crystal's single points in VASP, in r²SCAN+rVV10, r²SCAN, PBEsol and the LDA, with Bader's charges by critic2 (24 atoms): 439 s on 8 vCPUs (AMD EPYC).", "a crystal's one-shot HSE06 single point in VASP, after one in r²SCAN+rVV10 (24 atoms): 155 s on 16 vCPUs (AMD EPYC).", "a crystal's HSE06 single point in VASP, after one in r²SCAN+rVV10, 3 runs (12 to 24 atoms): 929 to 1,339 s each on 32 vCPUs (AMD EPYC).", "a crystal's single points in VASP, in r²SCAN+rVV10, r²SCAN, PBEsol and the LDA, with Bader's charges by critic2, 2 runs (12 atoms): 192 to 322 s each on 16 vCPUs (AMD EPYC).", "a crystal's one-shot HSE06 single point in VASP, after one in r²SCAN+rVV10, 2 runs (12 atoms): 203 to 210 s each on 8 vCPUs (AMD EPYC)."]}